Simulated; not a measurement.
{"formula": "BaAu2P4", "space_group": "Fddd", "property": "point defect", "of": {"defect": "O on P's site"}, "method": {"name": "HSE06 supercell at one k-point, with the atoms held where r²SCAN left them after a search in PBEsol, and corrected for its size", "program": "VASP 6.6.1, with our DFT code for the band gap and the permittivities, and pydefect 0.10.1 for the correction", "known_error": "Twenty donors' levels were 0.13 eV from measured ones on average, but the eight deeper than 0.1 eV were 0.3 off and the worst 1.2."}, "notes": ["Charges from +1 to −1 were calculated, in a supercell of 56 atoms whose images lie 11.1 Å apart. There, at one mean-value k-point, away from Γ, VASP relaxed nine defect structures with PBEsol, and then, with r²SCAN, the best at each charge that the defect held. A relaxation stops, often at its first step in the second functional, once it is predicted to gain under 4 meV more in the first or 8 meV in the second, and that gain is counted. One that runs out of steps may have up to 50 meV left. The size correction (after Kumagai and Oba) uses a static permittivity of 14 to 24 by axis.", "Only the nearest neighbours are listed, so longer bonds may be left out."], "caution": "The crystal's structure or ground state is in some doubt; see the notes after the results.", "values": {"host_band_gap_eV": 0.69, "stable_charges": [1, -1], "transition_levels": [{"charges": "+1/-1", "above_valence_band_eV": 0.42, "below_conduction_band_eV": 0.26}]}, "structure": {"origin_choice": 2, "cell": {"a": 6.456, "b": 9.061, "c": 22.313}, "sites": [["Ba", "8a", 0.125, 0.125, 0.125], ["Au", "16g", 0.125, 0.125, 0.2892], ["P", "32h", 0.0638, 0.0116, 0.546]], "relaxed_in": "r²SCAN", "starting_structure": "a measured one from the Crystallography Open Database"}, "ground_state": {"method": "r²SCAN", "program": "our DFT code", "energy_above_hull_meV_per_atom": 0, "magnetic_order": "none"}, "notes_on_the_results": {"notes": ["VASP then ran HSE06 on three of the defect's structures and on the perfect cell, with the atoms held. Those are the states that were stable in r²SCAN or might become so, and the hybrid hasn't tested any other charge. The valence-band top is the perfect cell's highest level, moved by r²SCAN's step from its k-point to the true top, and the gap of 0.7 eV is HSE06's by our DFT code. These values leave out spin–orbit coupling, which widens the ground state's gap by 0.05 eV.", "As the Fermi level rises through the gap, the defect's charge goes from +1 to −1. (+1/−1) lies 0.42 eV above the valence-band top and 0.26 eV below the conduction-band bottom. It takes more than one electron at once (negative U), and there the charge 0 lies 0.18 eV higher.", "Counting from the valence-band top, the study from r²SCAN's energies, in the same gap, has (+1/−1) at 0.44 eV.", "At a charge of +1, it has 2 P at 1.73 to 1.79 Å and 1 Au at 2.27 Å, where P had 2 P at 2.21 Å and 1 Au at 2.36 Å, and lies 0.6 Å off the site. At a charge of −1, it has 1 P at 1.64 Å and 1 Au at 2.12 Å, where P had 2 P at 2.21 Å and 1 Au at 2.36 Å (of which 1 P is now 3.12 Å away), and lies 0.6 Å off the site, and one Ba atom has moved 1.1 Å towards the defect's site.", "The remaining notes are on the crystal's structure and ground state.", "In r²SCAN, a gap as narrow as this crystal's is often half the real one, or less."]}, "run_times": {"this_property": ["Our DFT code, r²SCAN single point (14 atoms, 32 k-points): 8 s on 4 vCPUs (AMD EPYC).", "Our DFT code, HSE06 single point with band energies (14 atoms, 63 k-points, bands at 5 k-points): 3.9 min on 16 vCPUs (AMD EPYC).", "Our DFT code, r²SCAN single point with band energies (14 atoms, 72 k-points, bands at 4 k-points): 14 s on 4 vCPUs (AMD EPYC).", "Our DFT code, r²SCAN DFPT Γ-point phonons, permittivity and Born charges with their ground state (14 atoms, 96 k-points, 280-point k-mesh for the density and further k-points of its own for the field's response): 2.0 min on 16 vCPUs (AMD EPYC).", "Our DFT code, r²SCAN DFPT Γ-point phonons with their ground state (14 atoms, 297 k-points): 1.8 min on 16 vCPUs (AMD EPYC).", "pydefect, finite-size charge corrections, 10 runs: 2 to 3 s each on 4 vCPUs, summing to 24 s.", "Its runs, timed or not, include those on the perfect crystal, and the semilocal search for the defect's structures."]}}